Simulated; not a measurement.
{"formula": "ZrOS", "space_group": "P4/nmm", "property": "Seebeck coefficient against doping and temperature", "of": {"carriers": "holes"}, "method": {"name": "Boltzmann equation at a constant relaxation time, on r²SCAN's bands with spin–orbit coupling", "program": "The DFT code and BoltzTraP2 26.3.1", "known_error": "In our only tests with gaps over 1 eV in r²SCAN, on three oxides and TiCoSb, whose gaps reach 2.2 eV, it fell short of all 14 measured coefficients, typically by a third."}, "notes": ["BoltzTraP2 interpolated the bands from 103 k-points that symmetry leaves distinct, and misses further points near the edges by about 2 meV.", "Each mass is that of one parabolic band with as many holes and the same conductivity or Seebeck coefficient.", "The values without an axis are for grains of all orientations side by side.", "While one sign of carrier conducts, the coefficient depends on how the relaxation time changes with energy, and not on its length. The second set of values has scattering in proportion to the density of states, which in doped crystals missed measurements by more, nearly always falling short, and sometimes had the wrong sign.", "Doping only moves the Fermi level in the static crystal's bands, which is crude at 10²¹ per cm³. Phonon drag and polarons are left out, and whether the crystal can be so doped or so heated isn't calculated.", "The remaining notes are on the crystal's structure and ground state.", "A real form can lie above another if it is made at high pressure or temperature. DFT can also misrank two forms, as r²SCAN puts rutile above anatase, and hcp Co above bcc.", "The gap in r²SCAN is typically 20 to 30% too narrow, by our tests."], "caution": "Some of these results are doubtful; see the notes after them.", "structure": {"origin_choice": 2, "cell": {"a": 3.601, "c": 6.377}, "sites": [["Zr", "2c", 0.25, 0.25, 0.1958], ["O", "2a", 0.75, 0.25, 0], ["S", "2c", 0.25, 0.25, 0.6288]], "relaxed_in": "r²SCAN", "starting_structure": "a calculated one from the Materials Project"}, "values": {"net_doping_per_cm3": [1e+18, 1e+19, 1e+20, 1e+21], "seebeck_coefficient_microvolt_per_K": {"300 K": [453, 264, 125, 34], "600 K": [580, 385, 205, 69], "900 K": [642, 450, 260, 104]}, "seebeck_coefficient_with_scattering_by_density_of_states_microvolt_per_K": {"300 K": [368, 182, 63, 3], "600 K": [486, 292, 128, 13], "900 K": [541, 360, 177, 32]}, "seebeck_coefficient_by_axis_microvolt_per_K": {"a": {"300 K": [450, 262, 125, 36], "600 K": [581, 385, 207, 72], "900 K": [644, 452, 262, 107]}, "c": {"300 K": [463, 272, 123, 27], "600 K": [578, 382, 198, 56], "900 K": [632, 440, 248, 91]}}, "conductivity_over_relaxation_time_1e18_per_ohm_m_s": {"300 K": [0.044, 0.43, 4.0, 35], "600 K": [0.041, 0.4, 3.9, 33], "900 K": [0.038, 0.37, 3.6, 30]}, "conductivity_over_relaxation_time_by_axis_1e18_per_ohm_m_s": {"a": {"300 K": [0.054, 0.52, 4.8, 43], "600 K": [0.049, 0.49, 4.8, 41], "900 K": [0.046, 0.45, 4.5, 37]}, "c": {"300 K": [0.025, 0.25, 2.4, 18], "600 K": [0.023, 0.23, 2.3, 16], "900 K": [0.021, 0.21, 2.0, 15]}}, "undoped_seebeck_coefficient_microvolt_per_K": {"600 K": -214, "900 K": -156}, "undoped_seebeck_coefficient_with_scattering_by_density_of_states_microvolt_per_K": {"600 K": -619, "900 K": -491}, "undoped_seebeck_coefficient_by_axis_microvolt_per_K": {"a": {"600 K": -226, "900 K": -162}, "c": {"600 K": -161, "900 K": -130}}, "undoped_conductivity_over_relaxation_time_1e18_per_ohm_m_s": {"600 K": 5.5e-05, "900 K": 0.0044}, "undoped_conductivity_over_relaxation_time_by_axis_1e18_per_ohm_m_s": {"a": {"600 K": 6.7e-05, "900 K": 0.0054}, "c": {"600 K": 3e-05, "900 K": 0.0023}}, "undoped_carriers_of_each_sign_per_cm3": {"600 K": 530000000000000.0, "900 K": 4.4e+16}, "fermi_level_below_the_valence_band_top_eV": {"300 K": [-0.07, 0.0, 0.1, 0.33], "600 K": [-0.2, -0.08, 0.06, 0.31], "900 K": [-0.37, -0.19, 0.01, 0.28]}, "conductivity_mass_in_electron_masses": {"300 K": [0.64, 0.65, 0.7, 0.81], "600 K": [0.7, 0.7, 0.72, 0.87], "900 K": [0.75, 0.76, 0.77, 0.95]}, "seebeck_mass_in_electron_masses": {"300 K": [0.73, 0.76, 1.0, 1.1], "600 K": [0.98, 0.99, 1.1, 1.2], "900 K": [1.1, 1.1, 1.1, 1.3]}, "highest_power_factor_over_relaxation_time_1e10_W_per_m_K2_s": {"300 K": 7.0, "600 K": 20, "900 K": 34}, "doping_at_that_power_factor_per_cm3": {"300 K": 2e+20, "600 K": 3e+20, "900 K": 5e+20}, "seebeck_coefficient_at_that_power_factor_microvolt_per_K": {"300 K": 92, "600 K": 129, "900 K": 144}, "with_a_coefficient_of_at_least_100_microvolt_per_K": {"highest_power_factor_over_relaxation_time_1e10_W_per_m_K2_s": {"300 K": 6.9}, "doping_at_that_power_factor_per_cm3": {"300 K": 2e+20}, "seebeck_coefficient_at_that_power_factor_microvolt_per_K": {"300 K": 100}}, "gap_of_these_bands_eV": 1.14}, "ground_state": {"method": "r²SCAN", "program": "dft", "energy_above_hull_meV_per_atom": 29, "magnetic_order": "none"}, "notes_on_the_results": {"notes": ["The bands have a gap of 1.14 eV, against a gap of 1.19 eV without spin–orbit coupling.", "Within 0.3 eV of their top, the valence bands have maxima at Γ (one valley) and at Γ (one valley, 0.09 eV lower).", "At 900 K and light doping, the undoped crystal's own electrons and holes shrink the second set's values, which then hang on the gap.", "The undoped values hang on the gap, and the coefficient above all on the assumption that electrons and holes have the same relaxation time. At 600 and 900 K they hold only for a perfect crystal, since a real one's defects can outnumber so few carriers. At 600 K the coefficient can be tens of μV/K off, since the sums count no state over 18 kT from the Fermi level. At 300 K the gap is too wide for the sums to give them.", "The highest power factor is sought among the dopings of 10¹⁷ to 10²¹ per cm³ that give the coefficient the carriers' own sign, and leave the Fermi level within 0.5 eV of the gap. At 300 K its coefficient is under 100 μV/K in size, so the carriers' own conduction of heat would leave a poor thermoelectric.", "The remaining notes are on the crystal's structure and ground state.", "The crystal lies 29 meV per atom above another structure of this formula, a measured one (COD 9009070) in space group P2_13."]}, "run_times": {"this_property": ["r²SCAN+SOC single point with band energies, 3 runs (6 atoms, 100 k-points): from 8 s (bands at 43 k-points) to 10 s (bands at 54 k-points) on 4 vCPUs (AMD EPYC), summing to 27 s.", "BoltzTraP2, band interpolation and Boltzmann transport (6 atoms, 5 bands, 103 irreducible k-points): 4 s on 4 vCPUs (AMD EPYC).", "BoltzTraP2, band interpolation and search for valleys (6 atoms, 5 bands, 103 irreducible k-points): 3 s on 4 vCPUs (AMD EPYC).", "Together these used 2.3 vCPU-minutes."]}}